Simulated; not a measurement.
{"formula": "KCoF3", "space_group": "Pm-3m", "property": "a calculation that gave no result", "of": "the optical frequencies, with the atoms that move in each", "method": {"name": "lattice dynamics at Γ, starting from the crystal as relaxed in r²SCAN-L", "program": "VASP 6.6.1", "in_general": "The harmonic frequencies at the zone centre of the primitive cell are calculated in the ground state's own method and magnetic order, for a metal or an insulator. They leave out the longitudinal shift, anharmonicity and the rest of the zone, so they can't show that a crystal is stable. Against 15 or more crystals' measurements, r²SCAN's and HSE06's highest frequency was typically 2 or 3% off, more if soft. Our DFT code gives the force constants, or VASP the forces on displaced atoms, from which our own scripts take them. The scripts impose the crystal's symmetry and the acoustic sum rule, and find the modes."}, "notes": ["Its times may leave out other runs that it had begun."], "structure": {"cell": {"a": 4.064}, "sites": [["K", "1a", 0, 0, 0], ["Co", "1b", 0.5, 0.5, 0.5], ["F", "3c", 0, 0.5, 0.5]], "relaxed_in": "r²SCAN-L", "starting_structure": "a measured one from the Crystallography Open Database"}, "notes_on_the_results": {"notes": ["VASP's forces in the displaced cells contradict one another, since two force constants that have to be equal differ by 2.9 eV/Å²."]}, "run_times": {"this_calculation": ["VASP, r²SCAN-L forces in one displaced cell for Γ phonons, 8 runs (10 atoms, 6×6×6 k-mesh, spin-polarised): 6.4 to 29 min each on 16 vCPUs, summing to 2.0 h."]}}